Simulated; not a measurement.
{"formula": "Ti4CrZn3", "space_group": "P4/mmm", "property": "altermagnetism and spin splitting", "method": {"name": "r²SCAN", "program": "dft", "known_error": "Its classing of a given order agreed with a second analysis for all 137 antiferromagnets in our tests, so it is as sure as the calculated order and structure."}, "notes": ["The remaining notes are on the crystal's structure and ground state.", "r²SCAN puts the magnetic metals Cr, Fe and Co too low in energy beside many of their compounds, so one that has been made can seem unstable, most of all where that element is among its competing phases.", "r²SCAN can give a metal moments that are too large, or that the real one lacks, and can choose the wrong order."], "values": {"is_altermagnet": false, "largest_spin_moment_within_a_sphere_μB": 1.55}, "structure": {"cell": {"a": 3.072, "c": 12.866}, "sites": [["Ti", "2g", 0, 0, 0.1135], ["Ti", "2g", 0, 0, 0.3709], ["Cr", "1c", 0.5, 0.5, 0], ["Zn", "1d", 0.5, 0.5, 0.5], ["Zn", "2h", 0.5, 0.5, 0.2411]], "relaxed_in": "r²SCAN", "starting_structure": "a calculated one from the Alexandria database"}, "ground_state": {"method": "r²SCAN", "program": "dft", "energy_above_hull_meV_per_atom": 28, "magnetic_order": "antiferromagnetic"}, "notes_on_the_results": {"notes": ["In the calculated order, spins are parallel out to 12.66 Å, and opposed in all of the Cr–Cr pairs at 12.87 Å and in none at 13.03 Å. The real crystal's pattern can be another.", "It isn't an altermagnet, since a translation takes one spin's atoms to the other's, which makes the two spins' bands the same at every k-point. None of the orders that were searched is one."]}}